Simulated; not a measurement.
{"material": "amorphous Si₉₃Zr₇ oxynitride with 62% N", "nominal_atomic_percent": {"N": 37.46, "O": 22.96, "Si": 36.81, "Zr": 2.77}, "how_its_cells_were_made": "The learned potential PET-MAD-S 1.6 cooled 6 melts of about 100 atoms (starting temperature 3800 to 4200 K) at 84 to 92 K/ps, with its pressure corrected to DFT's, to 45% of their starting temperature, and then to 300 K in a few ps. VASP, in r²SCAN+rVV10 without spin, then relaxed each glass's atoms and volume at 0 K. Springs kept the hot anions from pairing. So fast a quench leaves more disorder than a real glass has, and the composition may really crystallise or unmix.", "cell": "Number 1 of 6. One cell's values scatter about the glass's.", "atoms_in_the_cell": {"N": 38, "O": 23, "Si": 37, "Zr": 3}, "structure": {"method": "A learned potential's quench, last relaxed in r²SCAN+rVV10 by our DFT code.", "cubic_cell_side_angstrom": 10.551, "positions_angstrom": {"N": [[4.1, 2.95, 9.49], [8.74, 8.99, 7.2], [4.67, 7.9, 9.66], [4.33, 3.97, 4.55], [10.04, 4.31, 6.57], [8.63, 6.74, 5.9], [9.01, 4.97, 3.92], [9.94, 5.75, 10.11], [9.62, 2.86, 9.49], [1.7, 7.66, 9.77], [6.78, 10.41, 3.16], [6.58, 5.99, 3.71], [6.76, 2.11, 0.05], [9.54, 1.2, 0.81], [1.58, 1.78, 8.7], [2.61, 5.35, 2.64], [1.17, 3.78, 0.57], [2.09, 5.71, 5.51], [6.8, 6.83, 7.7], [2.02, 4.25, 7.85], [4.79, 6.33, 5.35], [3.33, 8.39, 5.69], [5.56, 5.24, 8.96], [3.61, 1.73, 7.05], [0.32, 0.28, 6.43], [0.34, 6.74, 7.56], [6.14, 1.76, 5.23], [6.29, 8.49, 5.4], [5.08, 1.91, 2.65], [3.3, 5.53, 10.41], [9.36, 8.08, 9.79], [4.84, 0.34, 9.39], [7.41, 2.77, 2.79], [1.31, 1.11, 2.19], [8.58, 1.95, 6.87], [6.94, 4.35, 6.08], [2.53, 9.9, 8.12], [10.03, 2.26, 3.46]], "O": [[5.12, 8.23, 3.03], [8.78, 6.63, 1.79], [4.28, 10.44, 4.62], [3.33, 6.68, 7.77], [7.11, 6.67, 10.48], [1.95, 3.31, 4.25], [9.16, 4.03, 1.4], [5.39, 4.16, 1.0], [9.57, 10.03, 2.87], [8.05, 4.33, 8.3], [1.97, 10.16, 0.35], [8.48, 10.48, 5.05], [3.9, 10.23, 1.95], [8.36, 0.35, 9.18], [5.1, 9.97, 7.1], [6.05, 9.5, 0.88], [0.31, 10.08, 9.05], [8.23, 8.04, 3.66], [0.22, 8.3, 5.3], [1.98, 0.97, 4.59], [6.2, 2.33, 7.94], [1.77, 9.13, 3.0], [6.87, 8.91, 9.15]], "Si": [[3.97, 0.26, 7.89], [0.14, 7.02, 9.23], [2.31, 4.93, 1.13], [8.2, 9.65, 3.69], [6.09, 2.8, 1.6], [4.62, 4.45, 10.12], [1.72, 9.33, 9.52], [8.69, 6.79, 0.2], [8.41, 1.64, 10.21], [5.51, 1.92, 9.39], [6.07, 6.93, 9.24], [5.4, 9.72, 2.36], [9.22, 0.38, 6.38], [8.93, 3.52, 2.94], [1.08, 5.15, 6.87], [5.49, 9.41, 9.94], [5.67, 7.33, 4.24], [3.34, 6.75, 6.15], [4.78, 9.32, 5.67], [8.48, 9.28, 8.94], [3.24, 6.92, 9.38], [8.78, 5.05, 5.62], [2.83, 2.86, 8.18], [8.19, 6.42, 3.27], [6.45, 1.52, 3.58], [10.12, 4.18, 0.11], [9.94, 7.68, 6.5], [1.16, 0.41, 7.85], [2.32, 10.22, 1.98], [1.16, 2.05, 3.69], [7.42, 7.85, 6.52], [6.74, 5.11, 7.74], [6.93, 2.43, 6.5], [10.04, 0.91, 2.33], [5.67, 4.94, 4.83], [2.78, 4.77, 4.18], [9.27, 3.32, 7.81]], "Zr": [[3.96, 1.95, 4.92], [0.91, 1.75, 0.02], [1.76, 9.48, 4.97]]}}, "density": {"method": "The volume that VASP's r²SCAN+rVV10 gave after the learned potential's quench.", "known_error": "It was 4% from the measured density (root mean square) in 45 oxide glasses and dense films.", "g_per_cm3": 3.13}, "thermal_conductivity": {"method": "Calculated by the harmonic theory of Allen and Feldman, in r²SCAN+rVV10 without spin, by our plane-wave PAW DFT code. That relaxed the cell's atoms again at its volume, to 0.003 eV/Å, and found its force constants by perturbation theory, at 500 eV and Γ. They were interpolated to 4×4×4 wavevectors, with the long-ranged forces of the Born charges. A mode's diffusivity sums its couplings to the others by the heat flux, and we gave that sum's delta function a Gaussian's standard deviation of 1.6 meV, which is four spacings of the lower half of the modes. The modes have Bose–Einstein statistics, and the structure is frozen at every temperature. Anharmonicity, the long free paths of sound waves, any electrons' heat and a film's interfaces are left out.", "known_error": "It usually reads low, and it failed its check on films. For about 55 bulk oxide glasses at room temperature, it gave a median 0.8 of the measured value, and 0.65 to 1.1 for eight in ten. About a quarter of those were measured as diffusivities, which we multiplied by our own heat capacities. For 19 oxide and nitride films the median was 0.8 too, but that range was 0.5 to 1.6, and it predicted the changes between one laboratory's films no better than assuming none. In–Zn and In–Ga–Zn oxides read 0.45 to 0.75, and no oxide of Hf or Zr could be checked. Other temperatures are nearly unchecked, and the cold values can be much lower still, as Si₃N₄'s was at 100 K.", "at_300_k_w_per_m_k": 1.17, "along_x_y_and_z_at_300_k_w_per_m_k": [1.12, 1.21, 1.19], "by_temperature_w_per_m_k": {"100 K": 0.446, "150 K": 0.707, "200 K": 0.906, "250 K": 1.06, "300 K": 1.17, "400 K": 1.33, "500 K": 1.42, "600 K": 1.49}}, "dielectric_response": {"method": "Perturbation theory in r²SCAN+rVV10 by our DFT code, on a shifted 2×2×2 mesh, with the ions' part from the harmonic modes at Γ. One soft mode can dominate that part in a cell.", "known_error": "These weren't themselves checked against measurements. In 356 oxide cells both constants were a median 2% above those of a method in VASP, whose static constant erred by about 25% against measured oxides. That one was 1.6 to 1.8 times too high for five of nine films with much La or Zr, and only 0.4 to 0.6 of the four highest measured constants, those of Nb₂O₅, SrTa₂O₆, LaLuO₃ and a bismuth borate.", "electronic_dielectric_constant": 3.73, "static_dielectric_constant": 8.88, "mean_born_charges_e": {"N": -2.38, "O": -2.04, "Si": 3.34, "Zr": 4.58}}, "run_times": ["r²SCAN+rVV10 relaxation, perturbation theory with a field and Allen–Feldman sums in our DFT code (101 atoms): 353 s on 16 vCPUs (AMD EPYC)."]}